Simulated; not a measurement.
{"formula": "Ba3(AsO4)2", "space_group": "R-3m", "property": "point defect", "of": {"defect": "F on O's site", "site": ["O", "6c", 0, 0, 0.3279]}, "method": {"name": "HSE06 supercell at one k-point, with the atoms held where r²SCAN left them after a search in PBEsol, and corrected for its size", "program": "VASP 6.6.1, with our DFT code for the band gap and the permittivities, and pydefect 0.10.1 for the correction", "known_error": "Twenty donors' levels were 0.13 eV from measured ones on average, but the eight deeper than 0.1 eV were 0.3 off and the worst 1.2."}, "notes": ["Charges from +1 to −1 were calculated, in a supercell of 52 atoms whose images lie 9.7 Å apart. There, at one mean-value k-point, away from Γ, VASP relaxed twelve defect structures with PBEsol, and then, with r²SCAN, the best at each charge that the defect held. A relaxation stops, often at its first step in the second functional, once it is predicted to gain under 4 meV more in the first or 8 meV in the second, and that gain is counted. One that runs out of steps may have up to 50 meV left. The size correction (after Kumagai and Oba) uses a static permittivity of 10 to 23 by axis. Of two sites it is on the one that is lowest at a charge of +1, by 0.22 eV in PBEsol. Its other charges were started only there, and on another site its levels may differ.", "Only the nearest neighbours are listed, so longer bonds may be left out.", "The remaining notes are on the crystal's structure and ground state.", "The gap in r²SCAN is typically 20 to 30% too narrow, by our tests."], "caution": "Some of these results are doubtful; see the notes after them.", "values": {"host_band_gap_eV": 6.28, "stable_charges": [1, -1], "transition_levels": [{"charges": "+1/-1", "above_valence_band_eV": 3.67, "below_conduction_band_eV": 2.61}]}, "structure": {"cell": {"a": 5.783, "c": 21.291}, "sites": [["Ba", "3a", 0, 0, 0], ["Ba", "6c", 0, 0, 0.2061], ["As", "6c", 0, 0, 0.4071], ["O", "6c", 0, 0, 0.3279], ["O", "18h", 0.1595, 0.8405, 0.5659]], "relaxed_in": "r²SCAN", "starting_structure": "a measured one from the Crystallography Open Database"}, "ground_state": {"method": "r²SCAN", "program": "our DFT code", "energy_above_hull_meV_per_atom": 0, "magnetic_order": "none"}, "notes_on_the_results": {"notes": ["VASP then ran HSE06 on three of the defect's structures and on the perfect cell, with the atoms held. Those are the states that were stable in r²SCAN or might become so, and the hybrid hasn't tested any other charge. The valence-band top is the perfect cell's highest level, moved by r²SCAN's step from its k-point to the true top, and the gap of 6.3 eV is HSE06's by our DFT code.", "As the Fermi level rises through the gap, the defect's charge goes from +1 to −1. (+1/−1) lies 3.67 eV above the valence-band top and 2.61 eV below the conduction-band bottom. It takes more than one electron at once (negative U), and there the charge 0 lies 0.51 eV higher.", "Counting from the valence-band top, the study from r²SCAN's energies, in the same gap, has (+1/−1) at 3.60 eV.", "At a charge of +1, it has 1 As at 1.80 Å, where O had 1 As at 1.69 Å. At a charge of −1, it has 2 As at 2.45 to 2.55 Å, 3 Ba at 2.53 to 2.86 Å and 3 O at 2.62 Å, where O had 1 As at 1.69 Å and 1 Ba at 2.59 Å, and lies 1.3 Å off the site.", "HSE06 often makes so wide a gap too narrow, by a few tenths of an eV or, in the widest, by over 2 eV, so levels may lie further from one edge or both than is given, and one just inside the true gap may be missed."]}, "run_times": {"this_property": ["Our DFT code, r²SCAN single point (13 atoms, 4×4×4 k-mesh): 7 s on 4 vCPUs (AMD EPYC).", "Our DFT code, HSE06 single point with band energies (13 atoms, 25 k-points, bands at 1 k-point): 20 s on 16 vCPUs (AMD EPYC).", "Our DFT code, r²SCAN single point with band energies (13 atoms, 108 k-points, bands at 4 k-points): 11 s on 4 vCPUs (AMD EPYC).", "Our DFT code, r²SCAN DFPT Γ-point phonons, permittivity and Born charges with their ground state (13 atoms, 4×4×4 k-mesh, further k-points of its own for the field's response): 24 s on 16 vCPUs (AMD EPYC).", "pydefect, finite-size charge corrections, 13 runs: 2 to 4 s each on 4 vCPUs, summing to 39 s.", "Its runs, timed or not, include those on the perfect crystal, and the semilocal search for the defect's structures."]}}